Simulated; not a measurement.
{"material": "amorphous Sn₅₆Zn₃₂Si₁₂ oxide", "family": "amorphous oxide semiconductors", "design": {"base": "Sn", "second": "Zn", "second_percent": 32, "third": "Si", "third_percent": 12, "fourth": null, "fourth_percent": 0}, "nominal_atomic_percent": {"O": 62.69, "Si": 4.48, "Sn": 20.9, "Zn": 11.94}, "method": "The learned potential PET-MAD-S 1.6 cooled 6 melts of about 100 atoms (starting temperature 3200 to 3700 K) at 71 to 81 K/ps, with its pressure corrected to DFT's, to 45% of their starting temperature, and then to 300 K in a few ps. r²SCAN+rVV10 then relaxed each glass's atoms and volume at 0 K. Springs kept the hot anions from pairing. So fast a quench leaves more disorder than a real glass has, and the composition may really crystallise or unmix. VASP then calculated the cells in r²SCAN+rVV10 at one k-point, without spin. A cell counts as relaxed if no force is over 0.15 eV/Å. A learned potential proposes how the ions follow a strain or a field, and directions in which it slides are pinned. That can leave one cell's modulus a fifth too high. The moduli are Voigt's averages, an upper bound. Neighbours are counted within 1.32 times the cation's usual distance to its three nearest anions, and their means are over the cations. The mean bond length averages each kind of bond's median. The formation energy is from the elements' crystals and molecules, whose runs had their own cutoff and k-meshes, with no correction. The electrons' responses are plain r²SCAN's. ε∞ is from our DFT code, by perturbation theory on a 3×3×3 mesh, with the cells as VASP had relaxed them. The ions' part of κ is VASP's, with Born charges from a finite field at one k-point. The spectrum is VASP's, of independent electrons on a 3×3×3 mesh, with the empty bands raised by HSE06's shift. Tauc's line is fitted where α is 30,000 to 200,000 per cm, and no gap is given where it ends well below the cells' lowest transitions. The index is at 633 nm, from our DFT code's ε∞, with that spectrum's dispersion.", "check_against_measurements": {"summary": "Against measurements on dense films and bulk glasses of oxides and oxynitrides, this method's mean error, and its root-mean-square error in a change, were: density 1% low and 5% (45 cases); Young's modulus 18% low and 21% (29 cases); index 1% high and 3% (34 cases); dielectric constant κ 3% low and 37% (76 cases); Tauc gap 13% low and 23% (31 cases, and 1 with no value). Over amorphous materials of all sorts, they were 1% high and 2% for 50 bond lengths, and 1% high and 13% for 53 coordination numbers. No formation energy or thermal conductivity was compared. Those cases had ε∞ from VASP's finite field at one k-point, so the index and κ with our DFT code's ε∞ haven't been compared with measurements.", "properties": {"density": {"bar": "met", "least_change_taken_as_resolved": "12%"}, "Young's modulus": {"bar": "missed, with an error in a change of 21% (23% among films), against a bar of 11% and 64% for predicting no change", "least_change_taken_as_resolved": "26%"}, "refractive index": {"bar": "missed, with an error in a change of 4.1% among films, against a bar of 3.5% and 19% for predicting no change", "least_change_taken_as_resolved": "7%"}, "dielectric constant κ": {"bar": "missed, with an error in a change of 37% (45% among films), against a bar of 15% and 90% for predicting no change", "least_change_taken_as_resolved": "57%"}, "mean bond length": {"bar": "missed, with an error in a change of 2.7% among films, against a bar of 2% and 22% for predicting no change", "least_change_taken_as_resolved": "4%"}, "mean coordination number": {"bar": "missed, with an error in a change of 13% (15% among films), against a bar of 10% and 69% for predicting no change", "least_change_taken_as_resolved": "17%"}}}, "density_g_per_cm3": {"mean": 5.79, "standard_error": 0.062, "cells": 6}, "youngs_modulus_gpa": {"mean": 111.065, "standard_error": 5.283, "cells": 6}, "refractive_index": {"mean": 2.03, "standard_error": 0.011, "cells": 4}, "static_dielectric_constant": {"mean": 13.807, "standard_error": 0.666, "cells": 4}, "mean_coordination": {"mean": 5.173, "standard_error": 0.032, "cells": 6}, "mean_bond_length_angstrom": {"mean": 2.01, "standard_error": 0.003, "cells": 6}, "formation_energy_ev_per_atom": {"mean": -1.858, "standard_error": 0.009, "cells": 6}, "reuss_lower_bound_on_youngs_modulus_gpa": 103.64, "neighbours": {"O": {"Si": {"number": 0.291, "median_distance_angstrom": 1.633}, "Sn": {"number": 1.91, "median_distance_angstrom": 2.06}, "Zn": {"number": 0.878, "median_distance_angstrom": 2.026}}, "Si": {"O": {"number": 4.074, "median_distance_angstrom": 1.633}}, "Sn": {"O": {"number": 5.73, "median_distance_angstrom": 2.06}}, "Zn": {"O": {"number": 4.611, "median_distance_angstrom": 2.026}}}, "notes_on_the_results": {"remarks": ["HSE06's highest filled and lowest empty levels at Γ, which may be a defect's, lie 2.71, 2.61, 2.37, 2.69 eV apart in the cells. It puts the six levels on each side of the gap 1.20 eV further apart, on average, than r²SCAN does.", "No Tauc gap is given, since the fitted line ends below the cells' lowest transitions.", "The cells' own indices are 2.034, 2.018, 2.058, 2.010, and those cells' mean density is 5.834 g/cm³."]}, "run_times": ["r²SCAN response to a field in our DFT code, 4 runs (99 to 102 atoms): 28 to 37 s each on one H100."]}